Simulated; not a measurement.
{"formula": "NiPt5", "space_group": "C2/m", "property": "magnetic ground state among collinear orders", "method": {"name": "r²SCAN", "program": "dft", "known_error": "On metals of V to Ni other than oxides and halides in our tests, it told rightly whether a magnet has a net moment or is an antiferromagnet in 82 of 96, made strong magnets' net moments 14% too large on average, and gave moments to 13 of 22 that have no magnetic order. Its competing phases and elements may have used any of our builds. Put on one zero, their energies agreed within 0.13 meV per atom in nine of ten, but about one magnetic run in fifty ended in another state."}, "notes": ["The moments are spins alone, and a site's is that within a sphere whose radius is about 0.4 of its atom's shortest bond.", "A label such as Pt1 counts that element's sites, in the structure's order.", "The values with spin–orbit coupling rest on a further run, with no atom moved and the spins started along c. All the others leave it out.", "Moments that are too large can reverse the polarisation's sign, as they do in iron.", "In our tests r²SCAN made most magnetic metals' net moments too large, a few by over half. A weak moment can be several times too large, and even a large one may not be real."], "caution": "Some of these results are doubtful; see the notes after them.", "structure": {"cell": {"a": 12.042, "b": 2.758, "c": 5.493, "beta": 103.8}, "sites": [["Ni", "2a", 0, 0, 0], ["Pt", "2c", 0, 0, 0.5], ["Pt", "4i", 0.3339, 0, 0.1669], ["Pt", "4i", 0.3417, 0, 0.6783]], "relaxed_in": "r²SCAN", "starting_structure": "a calculated one from the Alexandria database"}, "values": {"magnetic_order": "ferromagnetic", "kind_of_order_is_decided_in_this_method": false, "net_moment_μB_per_formula_unit": 2.76, "magnetisation_T": 0.36, "site_moments_μB": {"Ni": 1.25, "Pt1": 0.36, "Pt2": 0.27, "Pt3": 0.35}, "spin_polarisation_at_fermi_level_percent": -15, "with_spin_orbit": {"sizes_of_spin_moments_μB": {"Ni": 1.19, "Pt": 0.22}, "net_spin_moment_μB_per_formula_unit": 2.22}, "without_it_on_the_same_k_points": {"sizes_of_spin_moments_μB": {"Ni": 1.23, "Pt": 0.28}, "net_spin_moment_μB_per_formula_unit": 2.52}, "list_of_orders": [{"order": "spins opposed in none of the Ni–Ni pairs at 2.76 Å, none at 5.49 Å and all at 6.18 Å", "energy_meV_per_magnetic_atom": -2.9}, {"order": "parallel spins", "energy_meV_per_magnetic_atom": 0}, {"order": "spins opposed in none of the Ni–Ni pairs at 2.76 Å, half at 5.49 Å and none at 6.18 Å", "energy_meV_per_magnetic_atom": 5.6}, {"order": "spins opposed in none of the Ni–Ni pairs at 2.76 Å, all at 5.49 Å and none at 6.18 Å", "energy_meV_per_magnetic_atom": 6.5}, {"order": "spins opposed in all of the Ni–Ni pairs at 2.76 Å, none at 5.49 Å and half at 6.18 Å", "energy_meV_per_magnetic_atom": 40}]}, "ground_state": {"method": "r²SCAN", "program": "dft", "energy_above_hull_meV_per_atom": 2}, "notes_on_the_results": {"notes": ["By their coarse meshes of k-points, the list's energies can be several meV off.", "The polarisation is averaged over about 0.1 eV, and is negative since it favours the minority spin.", "The magnetic order is undecided, since the lowest states are too close to rank with confidence. One of them has opposed spins and no net moment, and the values are for another.", "This is the lowest state found from 11 collinear starts. The list's distances and energies, per Ni, are from rougher runs with fewer k-points, on the structure relaxed from parallel spins. With the two compared states relaxed and with the full k-points, the best other state lies 1.4 meV per Ni higher. The list leaves out further states, from +24 up."]}}